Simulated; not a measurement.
{"reaction": "[Al(SiH3)3]2 → 2 Al(SiH3)3", "what": "Splitting the dimer of tris(silyl)aluminium, in the gas", "ligands": {"SiH3": "silyl"}, "about": "Each species is calculated as one uncharged molecule in vacuum, in its lowest form found, whatever its form in a real solid, liquid or vapour. Molecules are chosen to fill series, and some have never been made.", "series": ["Splitting the dimer of M(SiH3)3, in the gas", "Splitting the dimer of AlZ3, in the gas"], "method": {"program": "The DFT code, in Gaussian basis sets, with all electrons and scalar relativity (X2C).", "structures": "Shapes, conformers and spins were searched with the learned potential OrbMol-v2. The lowest few of each spin were then relaxed in PBE0-D3(BJ), which also gave the harmonic vibrations. That used x2c-TZVPPall on C and H, and the energies' basis on other atoms.", "energies": "Single points on those structures, each with a search for lower electronic states, in x2c-TZVPPall (quadruple zeta from K on) with added diffuse functions, and with no counterpoise correction. Open shells are unrestricted, and so is a singlet where that lowers it. Each species has the spin that is lowest in ωB97M-V, which is the main method. ωB97M(2) is a double hybrid.", "CCSD(T)": "On restricted Hartree–Fock orbitals, in x2c-TZVPPall, plus MP2's change on going to x2c-QZVPPall with added diffuse functions. Hf to Hg instead have cc-pwCVTZ-PP and cc-pwCVQZ-PP, with core potentials. The valence is correlated, with any shells just under it, and the rest is frozen. It isn't extrapolated to a complete basis.", "thermal_terms": "An ideal gas at 1 bar, of rigid rotors with PBE0-D3(BJ)'s unscaled harmonic vibrations. The entropy of modes under about 100 cm⁻¹ is damped by Grimme's formula. Only one conformer counts, so entropies and free energies of floppy molecules are rough. All the methods share these terms, and the spin–orbit shift.", "charges_and_bond_orders": "Intrinsic charges and spin populations come from the DFT code's own form of intrinsic atomic orbitals, and bond orders are Wiberg–Mayer indices in similar orbitals.", "spin_orbit_coupling": "Only degenerate radicals' first-order lowering is counted, from their PBE0 orbitals, or for a free atom from the DFT code's built-in PBE atom."}, "check_against_measurements": "This reaction counts as unchecked, as the check had too few cases like it. On 20 measured enthalpies of splitting dimers (halides of Li, Na, K, Al, Ga, In, Sn and Fe, and Al2Me6), ωB97M-V is off by a mean of 5 kJ/mol (3.1%), and passes the marks that were set beforehand.", "check_of_the_search": "Of 139 random reactions that were searched again, with 2.5 times the effort and other random starts, 0 of 263 species and 2 of 32 saddles came out over 4 kJ/mol lower. The largest fall in a barrier was 41 kJ/mol (13%). The reaction enthalpies moved by a mean of 0.1 kJ/mol (0.04%). That leaves out 1 whose repeat hadn't ended.", "products_less_reactants": {"enthalpy_at_298_K_kJ_per_mol": {"ωB97M-V": 116.5, "PBE0-D3(BJ)": 139.9, "r²SCAN-D4": 132.4, "ωB97M(2)": 106.1, "CCSD(T)": 103.2}, "agreement": "The 5 values agree on its sign. They span 37 kJ/mol, or 31% of ωB97M-V's.", "its_parts_kJ_per_mol": {"ωB97M-V electronic energy": 122.6, "spin–orbit shift": 0.0, "PBE0-D3(BJ) zero-point energy": -8.0, "heating to 298 K": 1.9}, "PBE0-D3(BJ)_entropy_at_298_K_J_per_mol_K": 203, "ωB97M-V_Gibbs_energy_at_1_bar_kJ_per_mol": {"298 K": 56, "500 K": 15, "700 K": -24}, "D3(BJ)_dispersion's_part_of_PBE0's_value_kJ_per_mol": 39.6}, "ceilings_on_the_rate": {"method": "A rough ceiling, as no path was searched: the equilibrium constant, times the rate at which the two products would rejoin if every collision of hard spheres 5 Å across did so, and at most kT/h. A barrier to rejoining, a change of spin or the need to line up makes the real rate lower, perhaps by powers of ten. It's the forward rate alone, in the high-pressure limit, so a small molecule at a reactor's pressure can be far slower, and a surface far faster. The rates aren't checked against measurements, and an error of 10 kJ/mol changes one 8-fold at 300 °C. The methods share their entropies, whose error can be tenfold too, and isn't in the spread.", "200 °C": {"log10_of_the_rate_per_s": {"ωB97M-V": 7.1, "PBE0-D3(BJ)": 4.5, "r²SCAN-D4": 5.4, "ωB97M(2)": 8.3, "CCSD(T)": 8.6}, "spread_across_methods_in_powers_of_ten": 4.0, "in_ωB97M-V": {"set_by": "the products' parting", "ΔH_kJ_per_mol": 114, "log10_of_the_prefactor_of_exp(−ΔH/RT)_per_s": 19.7}}, "300 °C": {"log10_of_the_rate_per_s": {"ωB97M-V": 9.3, "PBE0-D3(BJ)": 7.1, "r²SCAN-D4": 7.8, "ωB97M(2)": 10.2, "CCSD(T)": 10.5}, "spread_across_methods_in_powers_of_ten": 3.3, "in_ωB97M-V": {"set_by": "the products' parting", "ΔH_kJ_per_mol": 113, "log10_of_the_prefactor_of_exp(−ΔH/RT)_per_s": 19.5}}, "400 °C": {"log10_of_the_rate_per_s": {"ωB97M-V": 10.8, "PBE0-D3(BJ)": 9.0, "r²SCAN-D4": 9.5, "ωB97M(2)": 11.6, "CCSD(T)": 11.8}, "spread_across_methods_in_powers_of_ten": 2.8, "in_ωB97M-V": {"set_by": "the products' parting", "ΔH_kJ_per_mol": 111, "log10_of_the_prefactor_of_exp(−ΔH/RT)_per_s": 19.4}}}, "species": [{"species": "[Al(SiH3)3]2", "name": "tris(silyl)aluminium dimer", "formula": "H18Al2Si6", "spin": "singlet", "starts_relaxed": {"by the learned potential": 40, "by DFT, until clearly higher": 4}, "in_PBE0-D3(BJ)": {"bonds_to_the_centre": [{"ligand": "SiH3", "count": 4, "distances_Å": {"Al–Si": 2.444}, "bond_order": 0.96, "relaxed_force_constant_N_per_m": 132, "ligand's_intrinsic_charge_e": -0.09}, {"ligand": "SiH3", "count": 2, "binds": "bridging", "distances_Å": {"Al–Si": [2.563, 2.627]}, "sum_of_those_bonds'_orders": 1.04, "ligand's_intrinsic_charge_e": 0.02}], "angles_degrees": {"Si–Al–Si": [96, 100, 108, 117, 129]}, "distance_between_the_centres_Å": 2.697, "bond_order_between_the_centres": 0.39, "centre's_charge_e": {"intrinsic": 0.03, "Bader": 1.89}, "dipole_moment_D": 0.9, "highest_filled_level_eV": -7.18, "orbital_gap_eV": 5.23, "zero_point_energy_kJ_per_mol": 389.2, "entropy_at_298_K_J_per_mol_K": 630, "strongest_harmonic_infrared_bands_[cm⁻¹,km/mol]": [[839, 575], [846, 1016], [938, 311], [2194, 376], [2207, 284]], "atoms_Å": "Al 0.000 0.000 0.000; Si -2.312 0.647 0.460; H -2.744 0.224 1.823; H -3.258 0.027 -0.512; H -2.492 2.124 0.379; Si 1.508 1.247 1.655; H 2.846 1.516 1.075; H 0.717 2.500 1.778; H 1.744 0.773 3.070; Si 1.359 0.481 -1.982; H 2.702 -0.144 -1.822; H 0.752 -0.061 -3.231; H 1.562 1.944 -2.182; Al 1.040 -1.295 2.125; Si -0.721 -1.470 3.808; H -1.901 -2.191 3.255; H -1.164 -0.121 4.253; H -0.248 -2.219 5.006; Si 0.142 -2.551 0.009; H 1.112 -3.043 -0.999; H 0.489 -3.297 1.286; H -1.241 -2.984 -0.311; Si 3.380 -2.001 1.967; H 3.751 -2.243 0.546; H 4.305 -0.973 2.515; H 3.601 -3.269 2.716"}}, {"species": "Al(SiH3)3", "name": "tris(silyl)aluminium", "formula": "H9AlSi3", "spin": "singlet", "starts_relaxed": {"by the learned potential": 16, "by DFT, until clearly higher": 3}, "in_PBE0-D3(BJ)": {"bonds_to_the_centre": [{"ligand": "SiH3", "count": 3, "distances_Å": {"Al–Si": 2.457}, "bond_order": 0.97, "relaxed_force_constant_N_per_m": 127, "ligand's_intrinsic_charge_e": -0.11}], "angles_degrees": {"Si–Al–Si": [119, 120, 121]}, "centre's_charge_e": {"intrinsic": 0.34, "Bader": 1.88}, "dipole_moment_D": 0.07, "highest_filled_level_eV": -7.3, "orbital_gap_eV": 4.68, "zero_point_energy_kJ_per_mol": 190.6, "entropy_at_298_K_J_per_mol_K": 416, "strongest_harmonic_infrared_bands_[cm⁻¹,km/mol]": [[837, 860], [932, 102], [2177, 209], [2192, 242], [2201, 272]], "atoms_Å": "Al 0.000 0.000 0.000; Si -1.659 0.361 1.776; H -1.062 0.781 3.074; H -2.644 1.405 1.371; H -2.429 -0.894 2.020; Si -0.765 -0.687 -2.232; H -2.151 -0.235 -2.539; H 0.127 -0.195 -3.319; H -0.761 -2.179 -2.301; Si 2.402 0.297 0.419; H 2.769 0.113 1.851; H 3.246 -0.625 -0.392; H 2.785 1.689 0.040"}}], "notes_on_the_results": {"remarks": ["The dimer is bridged by 2 SiH3."]}, "run_times": ["search over shapes, conformers and spins, with the learned potential OrbMol-v2, 2 runs (13 to 26 atoms): 21 to 228 s each on 4 vCPUs (AMD EPYC).", "PBE0-D3(BJ) relaxations and vibrations, in the DFT code (26 atoms): 715 s on 16 vCPUs (AMD EPYC).", "single points in four functionals, with PBE0's charges and bond orders, in the DFT code (26 atoms): 111 s on 16 vCPUs (AMD EPYC).", "PBE0-D3(BJ) relaxations and vibrations, in the DFT code (13 atoms): 174 s on 4 vCPUs (AMD EPYC).", "single points in four functionals, with PBE0's charges and bond orders, in the DFT code (13 atoms): 79 s on 4 vCPUs (AMD EPYC).", "CCSD(T) in a triple-zeta basis, and MP2 in a quadruple-zeta one, in the DFT code (26 atoms): 926 s on 32 vCPUs (Intel Xeon).", "CCSD(T) in a triple-zeta basis, and MP2 in a quadruple-zeta one, in the DFT code (13 atoms): 76 s on 16 vCPUs (Intel Xeon)."]}